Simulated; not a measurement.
{"formula": "Na2In2S3", "space_group": "C2/m", "property": "spin–orbit splittings at the band edges", "method": {"name": "r²SCAN with spin–orbit coupling", "program": "dft", "known_error": "In our tests on 11 semiconductors with no atom heavier than tellurium, r²SCAN's split-off energies were typically 5% under the measured ones (in Carrier and Wei, arXiv:cond-mat/0403409), while its gaps are usually too narrow, and its spin splittings have had only one test against measurement (Sakano et al., arXiv:1205.3005)."}, "notes": ["The bands, and so the gap, were made self-consistent with spin–orbit coupling, with no atom moved.", "The crystal has an inversion, which with time reversal keeps every level twofold, so no band's spins are split.", "Coordinates of k are in the reciprocal axes of the conventional cell.", "The remaining notes are on the crystal's structure and ground state.", "The gap in r²SCAN is typically 20 to 30% too narrow, by our tests."], "values": {"r²SCAN_gap_without_the_coupling_eV": 1.92, "r²SCAN_gap_with_the_coupling_eV": 1.92, "valence_top_at": "zone-boundary point k = (0, 0, 0.5)", "conduction_bottom_at": "zone-boundary point k = (0, 0, 0.5)", "valence_spin_splitting_meV": 0, "valence_spin_splitting_coefficient_α_eV_Å": 0, "conduction_spin_splitting_meV": 0, "conduction_spin_splitting_coefficient_α_eV_Å": 0}, "structure": {"cell": {"a": 6.873, "b": 11.878, "c": 8.761, "beta": 104.66}, "sites": [["Na", "2a", 0, 0, 0], ["Na", "2d", 0, 0.5, 0.5], ["Na", "4g", 0, 0.3397, 0], ["In", "8j", 0.0545, 0.1683, 0.6618], ["S", "4i", 0.2625, 0, 0.7792], ["S", "8j", 0.2357, 0.1669, 0.212]], "relaxed_in": "r²SCAN", "starting_structure": "a guess, made by putting other elements into another crystal's structure, and relaxing or resizing it with learned potentials"}, "ground_state": {"method": "r²SCAN", "program": "dft", "energy_above_hull_meV_per_atom": 0, "magnetic_order": "none"}, "notes_on_the_results": {"notes": ["Without the coupling, neither edge is a threefold level that lies clear of the other bands, so no split-off energy is given."]}, "run_times": {"this_property": ["r²SCAN+SOC single point with band energies (14 atoms, 30 k-points, with a search for the band edges over many further k-points): 15 s on 16 vCPUs (Intel Xeon)."]}}